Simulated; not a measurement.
{"formula": "Ni6Pt2Ge", "space_group": "C2/m", "property": "band gap", "method": {"name": "HSE06, without phonons or spin–orbit coupling", "program": "dft", "known_error": "In our tests HSE06 closed several narrow gaps, of up to 0.3 eV, and an optical one of 0.75 eV. A zero can also be false where the real crystal has a lower symmetry."}, "notes": ["The remaining notes are on the crystal's structure and ground state.", "r²SCAN can give a metal moments that are too large, or that the real one lacks, and can choose the wrong order."], "values": {"band_gap_eV": 0.0}, "structure": {"cell": {"a": 10.806, "b": 2.677, "c": 7.72, "beta": 104.57}, "sites": [["Ni", "4i", -0.0004, 0, 0.6849], ["Ni", "4i", 0.3331, 0, 0.1036], ["Ni", "4i", 0.3362, 0, 0.7886], ["Pt", "4i", 0.3415, 0, 0.4406], ["Ge", "2a", 0, 0, 0]], "relaxed_in": "r²SCAN", "starting_structure": "a calculated one from the Alexandria database"}, "ground_state": {"method": "r²SCAN", "program": "dft", "energy_above_hull_meV_per_atom": 82, "band_gap_eV": 0.0, "band_gap_with_spin_orbit_eV": 0.0, "magnetic_order": "ferromagnetic"}, "notes_on_the_results": {"notes": ["Neither spin has a gap at the Fermi level in HSE06."]}, "run_times": {"this_property": ["HSE06 single point with band energies (9 atoms, 144 k-points, bands at 13 k-points, spin-polarised): 54 s on 16 vCPUs (AMD EPYC).", "HSE06 single point (9 atoms, 144 k-points, spin-polarised): 48 s on 16 vCPUs (AMD EPYC).", "Together these used 27 vCPU-minutes."]}}